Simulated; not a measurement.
{"formula": "C10H14MnN4O8", "space_group": "P-1", "property": "refractive index and optical absorption", "method": {"name": "r²SCAN+rVV10 by independent particles, moved to HSE06's gap, without excitons, local fields, phonons or spin–orbit coupling", "program": "dft", "known_error": "We have no test on magnets, and in our tests on 54 other crystals with direct gaps over 1.2 eV, it missed the refractive index measured below the gap by 3% on average."}, "notes": ["The onsets share the error of HSE06's gap. In our tests on eight chalcogenides of divalent manganese, HSE06 missed the measured gap by 0.3 eV on average, and was about 1 eV too narrow in the one oxide.", "Coordinates of k are in the reciprocal axes of the conventional cell.", "The remaining notes are on the crystal's structure and ground state.", "Without a U, the gap in r²SCAN+rVV10 of a compound with moments on an open d shell can be several times too narrow.", "r²SCAN+rVV10 can choose the wrong magnetic order, or give one to a crystal that really has none."], "caution": "Some of these results are doubtful; see the notes after them.", "values": {"refractive_index_at_long_wavelengths": 1.69, "electronic_permittivity": 2.84, "refractive_index_at_589_nm": 1.72, "refractive_index_at_589_nm_by_polarisation": {"at 39° from b": 1.48, "at 40° from a": 1.8, "at 39° from c": 1.84}, "birefringence_at_long_wavelengths": 0.333, "birefringence_at_589_nm": 0.361, "abbe_number": null, "onset_of_direct_absorption_at_1_per_μm_eV": 2.73, "onset_above_band_gap_eV": 0.14, "onset_of_direct_absorption_at_10_per_μm_eV": 5.92, "direct_absorption_at_589_nm_per_μm": 0, "efficiency_of_an_ideal_solar_cell_0.5_μm_thick_by_direct_absorption_percent": 4.6}, "structure": {"cell": {"a": 5.195, "b": 7.111, "c": 9.653, "alpha": 81.31, "beta": 91.03, "gamma": 73.63}, "sites": [["Mn", "1a", 0, 0, 0], ["C", "2i", 0.1079, 0.1717, 0.7178], ["C", "2i", 0.1625, 0.6894, 0.2584], ["C", "2i", 0.2906, 0.5173, 0.3516], ["C", "2i", 0.3604, 0.5271, 0.8061], ["C", "2i", 0.4634, 0.5953, 0.6825], ["O", "2i", 0.1812, 0.205, 0.0877], ["O", "2i", 0.2108, 0.2119, 0.6047], ["O", "2i", 0.2123, 0.0287, 0.8145], ["O", "2i", 0.2663, 0.0343, 0.3627], ["N", "2i", 0.2714, 0.7445, 0.1408], ["N", "2i", 0.4909, 0.3608, 0.8915], ["H", "2i", 0.1683, 0.6071, 0.8405], ["H", "2i", 0.1982, 0.4738, 0.446], ["H", "2i", 0.2312, 0.1, 0.4446], ["H", "2i", 0.2505, 0.1517, 0.1856], ["H", "2i", 0.319, 0.249, 0.034], ["H", "2i", 0.3513, 0.7327, 0.6167], ["H", "2i", 0.4534, 0.9499, 0.3769]], "relaxed_in": "r²SCAN+rVV10", "starting_structure": "a measured one from the Crystallography Open Database"}, "ground_state": {"method": "r²SCAN+rVV10", "program": "dft", "energy_above_hull_meV_per_atom": 215, "magnetic_order": "ferromagnetic", "kind_of_order_is_decided_in_this_method": false}, "notes_on_the_results": {"notes": ["Every transition is moved up by 1.69 eV, which makes the least direct gap 2.66 eV, as in HSE06. The band gap in HSE06 is 2.58 eV, and without a phonon or the flip of a spin nothing is absorbed between the two.", "The transition across r²SCAN+rVV10's least direct gap, at the zone-boundary point k = (0, 0.5, 0.5), is forbidden or nearly so: its Kane energy 2|p|²/m is under 0.01 eV. No transition at that point up to 3.0 eV higher has a mean Kane energy of 1 eV.", "Some polarisation reaches 1 per μm at 2.68 eV, and each has done so by 4.59 eV. But they don't all reach it at once until 5.21 eV.", "Up to 10 eV, the mean ε₂, smoothed by 0.1 eV, has peaks of 0.52 at 4.7 eV, 5.0 at 7.2 eV and 1.8 at 9.4 eV.", "The mean index rises by 0.0329 from 656 to 486 nm, for an Abbe number of 21.8, which doesn't count, since the crystal absorbs at or near those wavelengths.", "Sunlight (AM1.5G) offers 5.2 mA/cm² above the band gap of 2.58 eV, of which a film 500 nm thick on a mirror, with no reflection at its front, absorbs 2.2 by direct transitions. With only the radiative loss of a perfect absorber with that gap, a film's efficiency would be 4.6%. That is as uncertain as the absorption near the edge.", "The shift exceeds the gap that it corrects, so the strength of the absorption near the edge is uncertain. Where that absorption is strong, the index is uncertain too, even at long wavelengths. In a magnet one shift for all transitions is crude, and those within an ion's own shell, which colour many such crystals, are missing.", "The remaining notes are on the crystal's structure and ground state.", "Its volume ends 5% smaller than in the measured structure from which it began. The calculation leaves out thermal and zero-point expansion.", "The magnetic order is undecided, since the lowest states are too close to rank with confidence.", "The gap depends on the order: in r²SCAN+rVV10 and on the same k-points, another state, with opposed spins and no net moment, has a gap that is 0.07 eV wider."]}, "run_times": {"this_property": ["HSE06 single point with band energies (37 atoms, 24 k-points, bands at 7 k-points, spin-polarised): 45 s on 16 vCPUs (AMD EPYC).", "r²SCAN+rVV10 single point with independent-particle optics (37 atoms, 120 k-points, 162 bands, k·p interpolation between the k-points, spin-polarised): 2.4 min on 16 vCPUs (Intel Xeon).", "r²SCAN+rVV10 single point with independent-particle optics (37 atoms, 120 k-points, 1 k-point for the optics, 49 empty bands, spin-polarised): 99 s on 16 vCPUs (Intel Xeon).", "Together these used 76 vCPU-minutes."]}}